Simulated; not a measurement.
{"formula": "Pt8GaAl2", "space_group": "Immm", "property": "electric field gradients and quadrupole couplings", "method": {"name": "r²SCAN", "program": "dft", "known_error": "These runs use's own PAW data, which differ from the ground state's."}, "notes": ["The gradients are for atoms at rest. Vzz is the tensor's principal value of largest size. A coupling is the size of eQVzz/h, for the isotope's tabulated quadrupole moment Q (Stone, IAEA, INDC(NDS)-0833, 2021). A site's number counts its element's sites in the structure's order.", "Spin–orbit coupling is left out, which can move the gradients at and beside Pt. In our tests it moved some heavy elements' by next to nothing, and Bi's in Bi₂Se₃ by over half."], "caution": "Some of these results are doubtful; see the notes after them.", "values": {"sites": {"Pt1": {"Vzz_1e21_V_per_m2": 3.0, "asymmetry": 0.55, "Vzz_axis": "along a"}, "Pt2": {"Vzz_1e21_V_per_m2": -8.62, "asymmetry": 0.59, "Vzz_axis": "along b"}, "Pt3": {"Vzz_1e21_V_per_m2": 10.6, "asymmetry": 0.91, "Vzz_axis": "at 24° to its shortest bond (to Al)"}, "Ga": {"Vzz_1e21_V_per_m2": 5.02, "asymmetry": 0.31, "isotope": "69Ga", "quadrupole_coupling_size_MHz": 20.7, "highest_NQR_line_MHz": 10.5}, "Al": {"Vzz_1e21_V_per_m2": -0.39, "asymmetry": 0.58, "isotope": "27Al", "quadrupole_coupling_size_MHz": 1.38, "highest_NQR_line_MHz": 0.393}}}, "structure": {"cell": {"a": 4.092, "b": 7.197, "c": 11.317}, "sites": [["Pt", "4g", 0, 0.3158, 0], ["Pt", "4i", 0, 0, 0.1363], ["Pt", "8l", 0, 0.2211, 0.3386], ["Ga", "2b", 0, 0.5, 0.5], ["Al", "4j", 0.5, 0, 0.3055]], "relaxed_in": "r²SCAN", "starting_structure": "a calculated one from the Alexandria database"}, "ground_state": {"method": "r²SCAN", "program": "dft", "energy_above_hull_meV_per_atom": 75, "magnetic_order": "none"}, "notes_on_the_results": {"notes": ["At Pt1, a coarser mesh of k-points changes the gradient by 7%.", "By Löwdin's projections in the DFT code, Pt1's d orbitals hold 9.01 electrons, and dxy + dx²−y² − (dxz + dyz)/2 − dz² is −0.06, with z along the axis of Vzz; Pt2's d orbitals hold 9.04 electrons, and dxy + dx²−y² − (dxz + dyz)/2 − dz² is −0.03, with z along the axis of Vzz; Pt3's d orbitals hold 9.05 electrons, and dxy + dx²−y² − (dxz + dyz)/2 − dz² is −0.03, with z along the axis of Vzz. These counts move charge from anions to cations, so they compare only between sites with like neighbours, and to about 0.03 electron. A positive imbalance makes Vzz more positive, but uneven p orbitals, which aren't counted, often outweigh it.", "The gradient at Pt1, Pt2 and Pt3 is what is left of large parts that cancel.", "At Ga and Al, a coarser mesh of k-points may change the gradient by up to a quarter, or by 0.04 × 10²¹ V/m² where it is small.", "We haven't compared a gradient at Pt1, Pt2 and Pt3 with measurement, so the known error doesn't cover it.", "Where the asymmetry is near 1, Vzz's sign and axis say little."]}, "run_times": {"this_property": ["r²SCAN single point with electric field gradients (11 atoms, 1,152 k-points): 49 s on 4 vCPUs (Intel Xeon).", "r²SCAN single point with electric field gradients on a coarser k-mesh as a check (11 atoms, 540 k-points): 58 s on 4 vCPUs (Intel Xeon).", "r²SCAN single point (11 atoms, 540 k-points): 77 s on 4 vCPUs (Intel Xeon).", "Together these used 12 vCPU-minutes."]}}